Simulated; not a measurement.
{"formula": "Rb6Au2OF", "space_group": "R-3m", "property": "electric field gradients and quadrupole couplings", "method": {"name": "r²SCAN+rVV10", "program": "dft", "known_error": "These runs use's own PAW data, which differ from the ground state's."}, "notes": ["The gradients are for atoms at rest. Vzz is the tensor's principal value of largest size. A coupling is the size of eQVzz/h, for the isotope's tabulated quadrupole moment Q (Stone, IAEA, INDC(NDS)-0833, 2021). A site's number counts its element's sites in the structure's order.", "Spin–orbit coupling is left out, which can move the gradients at and beside Au. In our tests it moved some heavy elements' by next to nothing, and Bi's in Bi₂Se₃ by over half."], "caution": "Some of these results are doubtful; see the notes after them.", "structure": {"cell": {"a": 7.596, "c": 38.626}, "sites": [["Rb", "18h", 0.1617, 0.8383, 0.459], ["Rb", "18h", 0.1638, 0.8362, 0.0403], ["Au", "6c", 0, 0, 0.1252], ["Au", "6c", 0, 0, 0.2931], ["O", "3a", 0, 0, 0], ["O", "3b", 0, 0, 0.5], ["F", "6c", 0, 0, 0.4143]], "relaxed_in": "r²SCAN+rVV10", "starting_structure": "a calculated one from the Alexandria database"}, "values": {"sites": {"Rb1": {"Vzz_1e21_V_per_m2": -5.52, "asymmetry": 0.91, "isotope": "87Rb", "quadrupole_coupling_size_MHz": 17.8, "highest_NQR_line_MHz": 10.0}, "Rb2": {"Vzz_1e21_V_per_m2": -14.0, "asymmetry": 0.04, "isotope": "87Rb", "quadrupole_coupling_size_MHz": 45.2, "highest_NQR_line_MHz": 22.6}, "Au1": {"Vzz_1e21_V_per_m2": 0.08, "asymmetry": 0.0, "Vzz_axis": "along c", "isotope": "197Au", "quadrupole_coupling_size_MHz": 1.03, "highest_NQR_line_MHz": 0.517}, "Au2": {"Vzz_1e21_V_per_m2": -1.04, "asymmetry": 0.0, "Vzz_axis": "along c", "isotope": "197Au", "quadrupole_coupling_size_MHz": 13.8, "highest_NQR_line_MHz": 6.9}, "O1": {"Vzz_1e21_V_per_m2": -0.1, "asymmetry": 0.0, "isotope": "17O", "quadrupole_coupling_size_MHz": 0.062, "highest_NQR_line_MHz": 0.018}, "O2": {"Vzz_1e21_V_per_m2": -1.51, "asymmetry": 0.0, "isotope": "17O", "quadrupole_coupling_size_MHz": 0.932, "highest_NQR_line_MHz": 0.28}, "F": {"Vzz_1e21_V_per_m2": -0.76, "asymmetry": 0.0}}}, "ground_state": {"method": "r²SCAN+rVV10", "program": "dft", "energy_above_hull_meV_per_atom": 18, "magnetic_order": "none"}, "notes_on_the_results": {"notes": ["At Au1, a coarser mesh of k-points changes the gradient by 19%.", "By Löwdin's projections in the DFT code, Au1's d orbitals hold 9.95 electrons, and dxy + dx²−y² − (dxz + dyz)/2 − dz² is 0.00, with z along the axis of Vzz; Au2's d orbitals hold 9.95 electrons, and dxy + dx²−y² − (dxz + dyz)/2 − dz² is 0.00, with z along the axis of Vzz. These counts move charge from anions to cations, so they compare only between sites with like neighbours, and to about 0.03 electron. A positive imbalance makes Vzz more positive, but uneven p orbitals, which aren't counted, often outweigh it.", "The gradient at Au1 and Au2 is less sure than the known error says. Those of linear gold(I) were 11 to 38% too small, and those of square-planar gold(III) up to 1.9 mm/s off, most of all where the measured one is near zero.", "At Rb1, Rb2, O1, O2 and F, a coarser mesh of k-points may change the gradient by up to a quarter, or by 0.04 × 10²¹ V/m² where it is small.", "Where the asymmetry is near 1, Vzz's sign and axis say little."]}, "run_times": {"this_property": ["r²SCAN+rVV10 single point with electric field gradients (20 atoms, 338 k-points): 80 s on 4 vCPUs (Intel Xeon).", "r²SCAN+rVV10 single point with electric field gradients on a coarser k-mesh as a check (20 atoms, 196 k-points): 50 s on 4 vCPUs (Intel Xeon).", "r²SCAN+rVV10 single point (20 atoms, 196 k-points): 42 s on 16 vCPUs (Intel Xeon).", "Together these used 20 vCPU-minutes."]}}